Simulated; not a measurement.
{"material": "amorphous SiO₂/largely crystalline HfO₂ with an oxide layer of 75% Tb and 25% Ti", "family": "dipole layers between amorphous silica and largely crystalline hafnia", "design": {"dopant": "Ti", "codopant": "Tb", "share": 75}, "added_cations_1e14_per_cm2": {"Tb": 5.44, "Ti": 1.81}, "method": "Learned potentials made this structure. NEP89 quenched the two films, and PET-MAD relaxed them, and then, with every mass set to 25 u, melted the middle of the stack at 5000 K, held it at 3200 K for 4.5 ps, cooled it to 1400 K in 9 ps and then to 100 K, and relaxed it. r²SCAN in our DFT code at 500 eV (PAW, Γ point, dipole correction) then relaxed it for up to 12 steps, towards 0.12 eV/Å. Atoms tagged 0 stayed where the potentials put them, and those tagged 2 moved as one body. The undoped stacks' and crystalline oxides' values were calculated beforehand in our DFT code, with the same PAW files. A threshold shift is the vacuum step of a blank, which is the same stack with a layer of HfO₂, less this stack's. The learned potential is poor for open 4f shells, so it melted Y in place of Tb, and only the DFT relaxation tells the two apart. There Tb is trivalent, with its 4f electrons held in the core, so their levels are left out of the gap.", "check_against_measurements": "This method missed its check: for six elements, differences between mean shifts were 0.32 V off, where 0.25 was allowed and predicting no change gives 0.44. That supports a large change's direction, and not its size. The other quantities are unchecked. No measured shift was compared for Tb. Measured with Ti alone, in other stacks: about +0.25 V for 1 nm of its oxide (Maeng et al., Applied Physics Letters 96, 082905, 2010).", "limits": "There is no silicon channel, gate metal or fixed charge, and the layer was put at the interface by hand. The potentials have no explicit long-range electrostatics. PET-MAD's energies favour large dipoles more than r²SCAN's do, so it probably exaggerates differences between layers. The slab's free faces can set its gap. The melt's height is fixed by an assumed volume for each oxide, which the added thickness mostly repeats.", "note": "This is one small glass. Its step scatters from glass to glass by 0.6 to 1.2 V, depending on the layer, so only the mean of many is a prediction. A state's shares are as our DFT code divides it among the atoms, and another division would give other shares.", "caution": "Some of these results are doubtful; see the notes after them.", "zero_of_the_shifts": "The blank only adds HfO₂ to HfO₂, which should shift nothing, yet its vacuum step lies 0.26 ± 0.05 V from that of the stack with no layer, for an unknown cause. So the zero of these shifts is unsure by about that much, and those from the blank were mostly more negative than the measured ones. This layer's mean shift is negative from the blank and positive from the stack with no layer, so the calculation doesn't show which way it moves a threshold.", "threshold_shift_of_all_cells_V": {"mean": -0.257, "standard_error": 0.068, "cells": 128, "mean_from_the_stack_with_no_layer": 0.008}, "r2SCAN": {"vacuum_step_hafnia_less_silica_eV": -0.305, "slab_gap_eV": 3.558, "highest_filled_state_shares": {"Si": 0.0, "O": 0.95, "Hf": 0.05, "Tb": 0.0, "Ti": 0.0}, "lowest_empty_state_shares": {"Si": 0.01, "O": 0.24, "Hf": 0.01, "Tb": 0.06, "Ti": 0.68}, "threshold_shift_V": -1.716, "largest_force_left_eV_per_angstrom": 0.122, "dopants": {"Tb": {"effective_coordination_number": 5.4, "oxygen_bond_angstrom": 2.287, "share_of_its_oxygens_on_Si": 0.41, "share_of_its_oxygens_on_Hf": 0.52}, "Ti": {"effective_coordination_number": 3.86, "oxygen_bond_angstrom": 1.839, "share_of_its_oxygens_on_Si": 0.25, "share_of_its_oxygens_on_Hf": 0.38}}, "Si_O_Si_bridges": 42, "oxygens_on_one_Si": 13, "O_O_bonds": 0}, "structure_from_the_learned_potentials": {"cell_angstrom": [10.5, 10.5, 29.0], "elements": "Si O O Si O O Si O O O O O O O O O O O Si Si O Si O O O O Si Si O O Si O O Si Si O Si O Si Si O O O O Si Si O O O O O O O Si Si O O O Si Si Si O O Si O O O Si O O O Si O Hf Hf O Hf O O O Hf O O Hf O O O O O O Hf Hf Hf O O O O Hf O Hf Hf O O Hf Hf O O Hf O Hf Hf O Hf O Hf O Hf O O O O O Hf O O Hf O O O Hf O O O O O O O O O O O Hf O Hf Tb O Tb Tb O O Ti O O O O O O Ti O Tb Tb O Tb O O", "tags": "110110010111001001101111011001000100010100000111100100100011011010001010111222122112212221121211222211121221122221121111221122121121211221221112111111111111111111111", "positions_angstrom": [[6.344, 8.038, 11.854], [3.417, 6.463, 9.873], [6.627, 9.704, 5.344], [10.144, 3.814, 11.786], [7.519, 6.712, 11.777], [6.718, 4.893, 7.538], [4.509, 2.993, 8.251], [5.883, 2.934, 9.122], [7.6, 8.615, 7.635], [1.15, 3.637, 12.228], [4.918, 4.707, 11.297], [6.583, 8.307, 10.154], [5.556, 5.339, 5.2], [1.045, 4.351, 5.861], [3.732, 9.99, 9.884], [8.348, 3.036, 8.201], [1.243, 9.675, 5.475], [7.529, 4.602, 10.198], [9.221, 7.688, 15.773], [0.204, 8.68, 6.251], [4.762, 7.47, 11.822], [5.899, 0.647, 12.693], [2.673, 10.083, 12.317], [6.21, 6.459, 15.874], [4.457, 6.346, 7.32], [4.878, 0.341, 14.0], [4.048, 6.091, 11.364], [7.862, 9.688, 6.42], [9.864, 2.401, 6.164], [9.796, 5.34, 11.221], [4.021, 10.445, 8.36], [7.293, 3.114, 5.752], [2.915, 6.08, 5.227], [0.59, 2.109, 9.478], [3.371, 5.82, 8.383], [4.822, 3.277, 6.671], [7.117, 3.914, 8.781], [10.448, 0.813, 8.782], [1.555, 5.878, 6.117], [8.427, 5.96, 10.663], [3.652, 4.265, 8.8], [3.831, 10.454, 5.24], [1.917, 5.953, 7.698], [3.85, 1.557, 8.45], [6.113, 4.17, 6.199], [2.386, 10.356, 10.776], [8.599, 6.845, 9.33], [9.615, 8.975, 14.828], [6.193, 9.691, 12.093], [1.891, 1.73, 6.093], [5.171, 9.845, 7.379], [1.925, 1.5, 10.384], [8.015, 0.734, 6.909], [0.844, 2.901, 6.597], [6.974, 6.47, 14.4], [9.223, 9.119, 5.742], [2.683, 10.059, 7.525], [0.941, 3.118, 8.211], [10.447, 9.747, 9.188], [7.872, 8.32, 9.207], [2.395, 0.167, 6.038], [2.977, 5.635, 12.514], [6.384, 7.754, 13.608], [8.362, 2.306, 6.73], [1.097, 9.503, 10.292], [4.749, 7.971, 5.321], [0.517, 7.113, 5.859], [4.431, 6.442, 5.706], [8.986, 9.382, 9.752], [0.293, 8.938, 7.858], [10.044, 2.81, 10.462], [5.069, 9.499, 5.78], [6.099, 9.731, 17.7], [5.871, 7.614, 17.544], [6.162, 2.376, 19.679], [3.684, 9.22, 21.98], [4.802, 7.472, 22.269], [6.167, 0.469, 23.741], [3.146, 6.856, 15.054], [3.683, 5.725, 21.981], [4.8, 0.47, 22.266], [6.827, 7.294, 19.255], [2.123, 0.084, 19.224], [7.465, 9.214, 23.37], [3.684, 2.222, 21.979], [2.103, 5.423, 17.724], [8.935, 5.718, 21.981], [6.211, 2.214, 21.783], [8.61, 0.464, 23.792], [7.517, 4.116, 19.678], [8.035, 10.231, 17.718], [2.217, 9.219, 23.374], [0.835, 5.693, 19.441], [3.36, 3.972, 23.793], [10.136, 9.779, 17.83], [4.828, 3.859, 20.204], [8.609, 3.963, 23.791], [4.799, 3.973, 22.267], [8.614, 7.466, 23.798], [7.462, 2.214, 23.367], [0.179, 10.209, 15.868], [8.488, 0.565, 16.093], [7.857, 1.56, 18.742], [2.214, 2.221, 23.369], [2.141, 7.342, 16.839], [0.918, 3.971, 23.743], [8.936, 9.214, 21.98], [0.664, 9.346, 19.593], [8.068, 8.197, 16.873], [10.054, 7.466, 22.272], [10.05, 3.966, 22.268], [0.965, 9.209, 21.79], [7.465, 5.715, 23.37], [9.45, 5.455, 18.484], [8.109, 6.041, 19.928], [3.366, 7.473, 23.8], [1.257, 2.219, 19.664], [0.152, 7.275, 16.429], [0.206, 2.528, 17.919], [10.3, 0.595, 20.203], [6.213, 9.212, 21.786], [6.172, 7.466, 23.743], [3.75, 4.223, 18.548], [10.214, 3.785, 20.149], [6.168, 3.969, 23.741], [2.214, 5.721, 23.373], [1.972, 9.27, 15.632], [0.961, 2.214, 21.785], [2.158, 4.187, 19.905], [8.931, 3.392, 18.381], [6.212, 5.716, 21.785], [2.81, 2.402, 18.271], [0.962, 5.715, 21.787], [9.865, 7.303, 20.207], [3.382, 1.229, 16.073], [3.36, 0.472, 23.791], [8.934, 2.213, 21.977], [6.11, 2.583, 15.217], [0.923, 7.465, 23.748], [0.919, 0.471, 23.742], [4.998, 0.776, 19.964], [5.997, 4.343, 16.362], [5.138, 5.609, 17.887], [10.05, 0.465, 22.268], [1.71, 2.857, 16.273], [6.554, 4.929, 14.013], [8.486, 2.306, 14.787], [3.474, 8.982, 13.986], [1.585, 7.614, 18.909], [8.552, 6.564, 14.797], [2.952, 5.076, 14.423], [0.265, 1.567, 15.185], [3.934, 4.082, 15.94], [5.425, 2.963, 17.871], [8.03, 3.752, 16.599], [7.241, 1.468, 13.106], [8.928, 3.472, 12.815], [4.436, 2.011, 14.878], [5.12, 1.837, 11.843], [3.147, 3.199, 11.661], [4.004, 0.192, 18.082], [1.422, 4.637, 15.003], [6.656, 3.569, 12.227], [3.476, 3.114, 13.749], [3.93, 8.29, 17.466]]}, "structure_after_r2SCAN": {"cell_angstrom": [10.5, 10.5, 29.0], "elements": "Si O O Si O O Si O O O O O O O O O O O Si Si O Si O O O O Si Si O O Si O O Si Si O Si O Si Si O O O O Si Si O O O O O O O Si Si O O O Si Si Si O O Si O O O Si O O O Si O Hf Hf O Hf O O O Hf O O Hf O O O O O O Hf Hf Hf O O O O Hf O Hf Hf O O Hf Hf O O Hf O Hf Hf O Hf O Hf O Hf O O O O O Hf O O Hf O O O Hf O O O O O O O O O O O Hf O Hf Tb O Tb Tb O O Ti O O O O O O Ti O Tb Tb O Tb O O", "tags": "110110010111001001101111011001000100010100000111100100100011011010001010111222122112212221121211222211121221122221121111221122121121211221221112111111111111111111111", "positions_angstrom": [[6.417, 8.268, 11.699], [3.47, 6.551, 9.82], [6.627, 9.704, 5.344], [10.185, 4.0, 11.659], [7.582, 6.809, 11.636], [6.718, 4.893, 7.538], [4.509, 2.993, 8.251], [5.875, 2.944, 9.136], [7.6, 8.615, 7.635], [1.173, 3.846, 12.134], [4.974, 4.858, 11.258], [6.601, 8.387, 10.032], [5.556, 5.339, 5.2], [1.045, 4.351, 5.861], [3.744, 10.035, 9.895], [8.348, 3.036, 8.201], [1.243, 9.675, 5.475], [7.561, 4.632, 10.165], [9.335, 8.15, 15.604], [0.204, 8.68, 6.251], [4.882, 7.609, 11.778], [6.163, 0.786, 12.672], [2.751, 10.386, 12.331], [6.337, 7.018, 15.618], [4.457, 6.346, 7.32], [5.303, 0.403, 14.049], [4.136, 6.261, 11.306], [7.862, 9.688, 6.42], [9.864, 2.401, 6.164], [9.898, 5.475, 10.983], [4.021, 10.445, 8.36], [7.293, 3.114, 5.752], [2.915, 6.08, 5.227], [0.591, 2.137, 9.486], [3.371, 5.82, 8.383], [4.822, 3.277, 6.671], [7.117, 3.914, 8.781], [10.453, 0.825, 8.814], [1.555, 5.878, 6.117], [8.459, 6.017, 10.542], [3.652, 4.265, 8.8], [3.831, 10.454, 5.24], [1.917, 5.953, 7.698], [3.85, 1.557, 8.45], [6.113, 4.17, 6.199], [2.421, 10.485, 10.783], [8.59, 6.845, 9.174], [9.698, 9.398, 14.593], [6.233, 9.974, 11.771], [1.891, 1.73, 6.093], [5.171, 9.845, 7.379], [1.944, 1.595, 10.366], [8.015, 0.734, 6.909], [0.844, 2.901, 6.597], [7.185, 6.928, 14.21], [9.223, 9.119, 5.742], [2.683, 10.059, 7.525], [0.941, 3.118, 8.211], [10.503, 9.755, 9.207], [7.931, 8.334, 9.166], [2.395, 0.167, 6.038], [3.025, 5.834, 12.412], [6.697, 8.208, 13.364], [8.362, 2.306, 6.73], [1.164, 9.567, 10.314], [4.749, 7.971, 5.321], [0.517, 7.113, 5.859], [4.431, 6.442, 5.706], [9.056, 9.34, 9.775], [0.293, 8.938, 7.858], [10.049, 2.864, 10.454], [5.069, 9.499, 5.78], [6.269, 10.274, 17.601], [6.069, 8.168, 17.292], [6.326, 3.036, 19.406], [3.871, 9.896, 21.704], [4.988, 8.148, 21.992], [6.353, 1.145, 23.465], [3.104, 7.377, 14.86], [3.869, 6.402, 21.704], [4.986, 1.147, 21.99], [6.971, 7.902, 19.051], [2.277, 0.713, 18.968], [7.652, 9.891, 23.093], [3.871, 2.899, 21.702], [2.268, 6.076, 17.549], [9.121, 6.394, 21.704], [6.397, 2.891, 21.506], [8.796, 1.141, 23.515], [7.693, 4.735, 19.413], [8.164, 10.796, 17.662], [2.403, 9.895, 23.097], [0.999, 6.286, 19.212], [3.547, 4.649, 23.516], [10.225, 10.295, 17.676], [4.992, 4.51, 19.912], [8.796, 4.64, 23.514], [4.986, 4.65, 21.99], [8.8, 8.143, 23.521], [7.648, 2.89, 23.091], [0.169, 10.65, 15.692], [8.583, 0.971, 15.954], [8.022, 2.183, 18.499], [2.4, 2.897, 23.092], [2.255, 7.96, 16.72], [1.104, 4.648, 23.466], [9.122, 9.891, 21.704], [0.829, 9.971, 19.382], [8.166, 8.685, 16.662], [10.24, 8.143, 21.996], [10.236, 4.642, 21.991], [1.151, 9.886, 21.513], [7.651, 6.392, 23.093], [9.601, 6.078, 18.214], [8.273, 6.658, 19.684], [3.552, 8.15, 23.523], [1.424, 2.822, 19.368], [0.264, 7.829, 16.3], [0.36, 3.118, 17.634], [10.465, 1.254, 19.927], [6.399, 9.889, 21.509], [6.359, 8.143, 23.466], [3.886, 4.82, 18.262], [10.388, 4.453, 19.87], [6.354, 4.646, 23.464], [2.4, 6.398, 23.096], [2.019, 9.84, 15.593], [1.147, 2.891, 21.508], [2.325, 4.76, 19.648], [9.108, 4.033, 18.099], [6.398, 6.393, 21.508], [2.974, 2.983, 17.954], [1.148, 6.391, 21.51], [10.045, 7.957, 19.928], [3.693, 1.609, 15.792], [3.546, 1.149, 23.515], [9.12, 2.89, 21.7], [6.181, 3.129, 14.766], [1.109, 8.142, 23.472], [1.105, 1.147, 23.466], [5.17, 1.437, 19.732], [6.094, 4.894, 16.068], [5.337, 6.184, 17.642], [10.236, 1.142, 21.991], [1.954, 3.187, 15.907], [6.674, 5.41, 13.895], [8.653, 2.708, 14.668], [3.58, 9.432, 14.102], [1.825, 8.272, 18.735], [8.742, 6.961, 14.659], [2.968, 5.581, 14.35], [0.346, 1.966, 14.943], [4.028, 4.78, 15.75], [5.568, 3.53, 17.571], [8.12, 4.243, 16.338], [7.503, 1.636, 12.939], [8.972, 3.82, 12.715], [4.654, 2.224, 14.433], [5.133, 2.076, 12.236], [3.164, 3.408, 11.67], [4.2, 0.762, 17.86], [1.44, 5.077, 14.898], [6.705, 3.85, 12.322], [3.329, 3.347, 13.792], [4.137, 8.892, 17.032]]}, "notes_on_the_results": {"known_limit": "Where our DFT code holds a lanthanide's 4f shell in the core, it uses pslibrary's PAW files with an added f projector. That projector was set by agreement with VASP, so a repeat in VASP isn't wholly independent. "}, "run_times": ["melt and quench of 2 cells with the learned potential PET-MAD, 64 runs (165 atoms): 2,053 to 5,616 s each on 4 vCPUs (AMD EPYC, Intel Xeon).", "r²SCAN relaxation in our DFT code, 128 runs (165 atoms): 130 to 933 s each on 16 vCPUs (AMD EPYC, Intel Xeon).", "HSE06 single point in our DFT code, 4 runs (165 atoms): 661 to 766 s each on 16 vCPUs (AMD EPYC)."]}